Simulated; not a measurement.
{"material": "amorphous Al₀.₇Mg₀.₃O₀.₉₈N₀.₂₅ on GaN", "family": "amorphous insulators on GaN and silicon carbide", "design": {"channel": "GaN", "host": "Al", "guest": "Mg", "share": 0.3, "nitrogen": 0.2}, "what": "one periodic stack of amorphous Al₀.₇Mg₀.₃O₀.₉₈N₀.₂₅ and GaN(0001), with two interfaces", "formula": "Al42Ga120Mg18H18N136O66", "method": "Quenched from the melt with the learned potential PET-MAD, and partly relaxed in r²SCAN with the channel's inner planes held. The barriers use this stack's line-up, HSE06 edges for the channel, and dielectric-dependent PBE0 edges for the vibrating glass. The channel is two mirrored halves, whose backs are capped with hydrogen and face each other across a gap.", "check_against_measurements": {"summary": "Barriers for holes were compared with 18 photoemission values from three groups, mostly of simple oxides on GaN. A change of insulator within one group's values was 0.63 eV off, against 1.03 eV for predicting no change, but among the metal oxides alone it was hardly better than predicting no change. Barriers for electrons failed the same check (1.6 eV off, no better than no change), and oxynitrides, the interface's own dipole and the other properties are unchecked.", "properties": {"barrier for holes": {"bar": "missed, with an error in a change of 0.63 eV, where 0.5 was allowed and predicting no change gives 1.03", "least_change_taken_as_resolved": "0.65 eV"}}, "failed": {"barrier for electrons": "an error in a change of 1.63 eV, against a bar of 0.50 and 1.60 for predicting no change"}}, "known_limit": "Against 12 measured cases on GaN and SiC, ten of this method's conduction edges were within about 0.8 eV, as often high as low. MgO's was about 3 eV too low, and that of an oxide of Al and Ti 1.5 eV too high. So a change in the barrier for electrons between insulators was no better than predicting none.", "caveats": ["By our own rule, a cell is partly crystallised if its cations' strongest Bragg peak is over half a perfect crystal's. Glassy ones have 0.15 to 0.4 of it, and some lie between.", "The hybrid's gaps of these glasses can miss those of real films by about 2 eV either way. Silica's is 9.9 eV against a measured 8.9 (Afanas'ev and Stesmans, 2000), and MgO's barriers on GaN are 2.3 eV for holes and 0.1 for electrons, against a measured 1.2 and 2.8 (Supardan and colleagues, 2019)."], "against_photoemission": "This very pair wasn't compared. In the check's Al₂O₃ on GaN, the insulator's conduction edge over the channel's valence edge is 0.13 eV above the median of 3 series of measurements (whose values span 0.8 eV), and the barrier for holes is within 0.1 eV of the median of 2 series of measurements (whose values span 0.8 eV). Nitrogen moves the valence edge, and this design may miss by another amount.", "quench_ps": 13.8, "partly_crystallised": false, "strongest_bragg_peak_of_the_cations": 0.199, "barriers_ev": {"electrons": 1.231, "holes": 1.192}, "r2scan_gap_at_one_k_point_ev": 1.722, "largest_force_left_ev_angstrom": 0.101, "structure_from_learned_potential": {"lattice_angstrom": [[9.567, 5.524, 0.0], [-9.567, 5.524, 0.0], [0.0, 0.0, 45.803]], "sites_fractional": [["Ga", 0.9961, 0.4993, 0.6133], ["Ga", 0.1732, 0.837, 0.6131], ["Ga", 0.0117, 0.0058, 0.6131], ["Ga", 0.1674, 0.3353, 0.6129], ["Ga", 0.3345, 0.6691, 0.6107], ["Ga", 0.34, 0.1681, 0.6138], ["Ga", 0.4981, 0.5032, 0.61], ["Ga", 0.6666, 0.8342, 0.6103], ["Ga", 0.4983, 0.9995, 0.6135], ["Ga", 0.67, 0.3376, 0.6106], ["Ga", 0.836, 0.6749, 0.6134], ["Ga", 0.833, 0.1669, 0.6099], ["N", 0.1641, 0.6658, 0.5991], ["N", 0.3353, 0.0026, 0.5984], ["N", 0.1754, 0.1724, 0.5988], ["N", 0.3309, 0.5012, 0.5974], ["N", 0.5011, 0.8366, 0.5976], ["N", 0.5015, 0.3356, 0.5986], ["N", 0.6695, 0.6682, 0.5978], ["N", 0.8396, 0.0006, 0.5989], ["N", 0.6643, 0.1667, 0.5982], ["N", 0.8352, 0.5074, 0.5989], ["N", 0.0045, 0.8358, 0.5995], ["N", 0.0008, 0.336, 0.5983], ["Ga", 0.1659, 0.6665, 0.5561], ["Ga", 0.3337, 0.0005, 0.556], ["Ga", 0.1683, 0.1677, 0.5562], ["Ga", 0.3324, 0.4998, 0.5553], ["Ga", 0.4999, 0.8342, 0.5554], ["Ga", 0.4994, 0.3328, 0.5557], ["Ga", 0.6676, 0.6667, 0.5553], ["Ga", 0.8348, 1.0, 0.5558], ["Ga", 0.6655, 0.166, 0.5556], ["Ga", 0.8342, 0.5016, 0.5559], ["Ga", 0.0007, 0.8336, 0.5563], ["Ga", 0.0009, 0.3344, 0.5558], ["N", 0.0, 0.5, 0.5419], ["N", 0.1667, 0.8333, 0.5419], ["N", 0.0, 0.0, 0.5419], ["N", 0.1667, 0.3333, 0.5419], ["N", 0.3333, 0.6667, 0.5419], ["N", 0.3333, 0.1667, 0.5419], ["N", 0.5, 0.5, 0.5419], ["N", 0.6667, 0.8333, 0.5419], ["N", 0.5, 0.0, 0.5419], ["N", 0.6667, 0.3333, 0.5419], ["N", 0.8333, 0.6667, 0.5419], ["N", 0.8333, 0.1667, 0.5419], ["Ga", 0.0, 0.5, 0.4992], ["Ga", 0.1667, 0.8333, 0.4992], ["Ga", 0.0, 0.0, 0.4992], ["Ga", 0.1667, 0.3333, 0.4992], ["Ga", 0.3333, 0.6667, 0.4992], ["Ga", 0.3333, 0.1667, 0.4992], ["Ga", 0.5, 0.5, 0.4992], ["Ga", 0.6667, 0.8333, 0.4992], ["Ga", 0.5, 0.0, 0.4992], ["Ga", 0.6667, 0.3333, 0.4992], ["Ga", 0.8333, 0.6667, 0.4992], ["Ga", 0.8333, 0.1667, 0.4992], ["N", 0.1667, 0.6667, 0.4852], ["N", 0.3333, 1.0, 0.4852], ["N", 0.1667, 0.1667, 0.4852], ["N", 0.3333, 0.5, 0.4852], ["N", 0.5, 0.8333, 0.4852], ["N", 0.5, 0.3333, 0.4852], ["N", 0.6667, 0.6667, 0.4852], ["N", 0.8333, 1.0, 0.4852], ["N", 0.6667, 0.1667, 0.4852], ["N", 0.8333, 0.5, 0.4852], ["N", 0.0, 0.8333, 0.4852], ["N", 1.0, 0.3333, 0.4852], ["Ga", 0.1667, 0.6667, 0.4425], ["Ga", 0.3333, 1.0, 0.4425], ["Ga", 0.1667, 0.1667, 0.4425], ["Ga", 0.3333, 0.5, 0.4425], ["Ga", 0.5, 0.8333, 0.4425], ["Ga", 0.5, 0.3333, 0.4425], ["Ga", 0.6667, 0.6667, 0.4425], ["Ga", 0.8333, 1.0, 0.4425], ["Ga", 0.6667, 0.1667, 0.4425], ["Ga", 0.8333, 0.5, 0.4425], ["Ga", 0.0, 0.8333, 0.4425], ["Ga", 1.0, 0.3333, 0.4425], ["N", 0.0, 0.5, 0.4285], ["N", 0.1667, 0.8333, 0.4285], ["N", 0.0, 0.0, 0.4285], ["N", 0.1667, 0.3333, 0.4285], ["N", 0.3333, 0.6667, 0.4285], ["N", 0.3333, 0.1667, 0.4285], ["N", 0.5, 0.5, 0.4285], ["N", 0.6667, 0.8333, 0.4285], ["N", 0.5, 0.0, 0.4285], ["N", 0.6667, 0.3333, 0.4285], ["N", 0.8333, 0.6667, 0.4285], ["N", 0.8333, 0.1667, 0.4285], ["Ga", 0.0, 0.5, 0.3858], ["Ga", 0.1667, 0.8333, 0.3858], ["Ga", 0.0, 0.0, 0.3858], ["Ga", 0.1667, 0.3333, 0.3858], ["Ga", 0.3333, 0.6667, 0.3858], ["Ga", 0.3333, 0.1667, 0.3858], ["Ga", 0.5, 0.5, 0.3858], ["Ga", 0.6667, 0.8333, 0.3858], ["Ga", 0.5, 0.0, 0.3858], ["Ga", 0.6667, 0.3333, 0.3858], ["Ga", 0.8333, 0.6667, 0.3858], ["Ga", 0.8333, 0.1667, 0.3858], ["N", 0.1667, 0.6667, 0.3718], ["N", 0.3333, 1.0, 0.3718], ["N", 0.1667, 0.1667, 0.3718], ["N", 0.3333, 0.5, 0.3718], ["N", 0.5, 0.8333, 0.3718], ["N", 0.5, 0.3333, 0.3718], ["N", 0.6667, 0.6667, 0.3718], ["N", 0.8333, 1.0, 0.3718], ["N", 0.6667, 0.1667, 0.3718], ["N", 0.8333, 0.5, 0.3718], ["N", 0.0, 0.8333, 0.3718], ["N", 1.0, 0.3333, 0.3718], ["H", 0.3333, 1.0, 0.3495], ["H", 0.1667, 0.1667, 0.3495], ["H", 0.3333, 0.5, 0.3495], ["H", 0.5, 0.8333, 0.3495], ["H", 0.6667, 0.6667, 0.3495], ["H", 0.6667, 0.1667, 0.3495], ["H", 0.8333, 0.5, 0.3495], ["H", 0.0, 0.8333, 0.3495], ["H", 1.0, 0.3333, 0.3495], ["Ga", 0.0094, 0.5054, 0.0007], ["Ga", 0.1695, 0.8356, 0.9972], ["Ga", 0.995, 0.9979, 0.0001], ["Ga", 0.1643, 0.3283, 0.9953], ["Ga", 0.3388, 0.6702, 0.001], ["Ga", 0.3329, 0.1627, 0.0028], ["Ga", 0.4944, 0.4942, 0.9997], ["Ga", 0.6661, 0.8344, 0.0012], ["Ga", 0.5078, 0.003, 0.0014], ["Ga", 0.6661, 0.3359, 0.001], ["Ga", 0.8323, 0.6685, 0.0007], ["Ga", 0.8362, 0.1769, 0.9978], ["N", 0.1721, 0.6723, 0.0142], ["N", 0.3362, 0.9965, 0.0141], ["N", 0.1643, 0.1641, 0.0132], ["N", 0.3296, 0.4966, 0.0123], ["N", 0.5029, 0.8346, 0.0155], ["N", 0.4992, 0.3327, 0.0152], ["N", 0.6622, 0.6641, 0.014], ["N", 0.8318, 0.0059, 0.0131], ["N", 0.6707, 0.1737, 0.0145], ["N", 0.837, 0.502, 0.0131], ["N", 0.0011, 0.8346, 0.0136], ["N", 0.0044, 0.3367, 0.0137], ["Ga", 0.1675, 0.6681, 0.0566], ["Ga", 0.3333, 0.9984, 0.0567], ["Ga", 0.1658, 0.1671, 0.0562], ["Ga", 0.332, 0.4986, 0.0558], ["Ga", 0.5003, 0.8334, 0.0574], ["Ga", 0.5002, 0.3335, 0.0573], ["Ga", 0.6657, 0.666, 0.0567], ["Ga", 0.8333, 0.0016, 0.0563], ["Ga", 0.6679, 0.1678, 0.0568], ["Ga", 0.8342, 0.5002, 0.0565], ["Ga", 0.0011, 0.8339, 0.0563], ["Ga", 0.001, 0.3335, 0.056], ["N", 0.0, 0.5, 0.0707], ["N", 0.1667, 0.8333, 0.0707], ["N", 0.0, 0.0, 0.0707], ["N", 0.1667, 0.3333, 0.0707], ["N", 0.3333, 0.6667, 0.0707], ["N", 0.3333, 0.1667, 0.0707], ["N", 0.5, 0.5, 0.0707], ["N", 0.6667, 0.8333, 0.0707], ["N", 0.5, 0.0, 0.0707], ["N", 0.6667, 0.3333, 0.0707], ["N", 0.8333, 0.6667, 0.0707], ["N", 0.8333, 0.1667, 0.0707], ["Ga", 0.0, 0.5, 0.1134], ["Ga", 0.1667, 0.8333, 0.1134], ["Ga", 0.0, 0.0, 0.1134], ["Ga", 0.1667, 0.3333, 0.1134], ["Ga", 0.3333, 0.6667, 0.1134], ["Ga", 0.3333, 0.1667, 0.1134], ["Ga", 0.5, 0.5, 0.1134], ["Ga", 0.6667, 0.8333, 0.1134], ["Ga", 0.5, 0.0, 0.1134], ["Ga", 0.6667, 0.3333, 0.1134], ["Ga", 0.8333, 0.6667, 0.1134], ["Ga", 0.8333, 0.1667, 0.1134], ["N", 0.1667, 0.6667, 0.1274], ["N", 0.3333, 1.0, 0.1274], ["N", 0.1667, 0.1667, 0.1274], ["N", 0.3333, 0.5, 0.1274], ["N", 0.5, 0.8333, 0.1274], ["N", 0.5, 0.3333, 0.1274], ["N", 0.6667, 0.6667, 0.1274], ["N", 0.8333, 1.0, 0.1274], ["N", 0.6667, 0.1667, 0.1274], ["N", 0.8333, 0.5, 0.1274], ["N", 0.0, 0.8333, 0.1274], ["N", 1.0, 0.3333, 0.1274], ["Ga", 0.1667, 0.6667, 0.1701], ["Ga", 0.3333, 1.0, 0.1701], ["Ga", 0.1667, 0.1667, 0.1701], ["Ga", 0.3333, 0.5, 0.1701], ["Ga", 0.5, 0.8333, 0.1701], ["Ga", 0.5, 0.3333, 0.1701], ["Ga", 0.6667, 0.6667, 0.1701], ["Ga", 0.8333, 1.0, 0.1701], ["Ga", 0.6667, 0.1667, 0.1701], ["Ga", 0.8333, 0.5, 0.1701], ["Ga", 0.0, 0.8333, 0.1701], ["Ga", 1.0, 0.3333, 0.1701], ["N", 0.0, 0.5, 0.1841], ["N", 0.1667, 0.8333, 0.1841], ["N", 0.0, 0.0, 0.1841], ["N", 0.1667, 0.3333, 0.1841], ["N", 0.3333, 0.6667, 0.1841], ["N", 0.3333, 0.1667, 0.1841], ["N", 0.5, 0.5, 0.1841], ["N", 0.6667, 0.8333, 0.1841], ["N", 0.5, 0.0, 0.1841], ["N", 0.6667, 0.3333, 0.1841], ["N", 0.8333, 0.6667, 0.1841], ["N", 0.8333, 0.1667, 0.1841], ["Ga", 0.0, 0.5, 0.2268], ["Ga", 0.1667, 0.8333, 0.2268], ["Ga", 0.0, 0.0, 0.2268], ["Ga", 0.1667, 0.3333, 0.2268], ["Ga", 0.3333, 0.6667, 0.2268], ["Ga", 0.3333, 0.1667, 0.2268], ["Ga", 0.5, 0.5, 0.2268], ["Ga", 0.6667, 0.8333, 0.2268], ["Ga", 0.5, 0.0, 0.2268], ["Ga", 0.6667, 0.3333, 0.2268], ["Ga", 0.8333, 0.6667, 0.2268], ["Ga", 0.8333, 0.1667, 0.2268], ["N", 0.1667, 0.6667, 0.2408], ["N", 0.3333, 1.0, 0.2408], ["N", 0.1667, 0.1667, 0.2408], ["N", 0.3333, 0.5, 0.2408], ["N", 0.5, 0.8333, 0.2408], ["N", 0.5, 0.3333, 0.2408], ["N", 0.6667, 0.6667, 0.2408], ["N", 0.8333, 1.0, 0.2408], ["N", 0.6667, 0.1667, 0.2408], ["N", 0.8333, 0.5, 0.2408], ["N", 0.0, 0.8333, 0.2408], ["N", 1.0, 0.3333, 0.2408], ["H", 0.3333, 1.0, 0.2631], ["H", 0.1667, 0.1667, 0.2631], ["H", 0.3333, 0.5, 0.2631], ["H", 0.5, 0.8333, 0.2631], ["H", 0.6667, 0.6667, 0.2631], ["H", 0.6667, 0.1667, 0.2631], ["H", 0.8333, 0.5, 0.2631], ["H", 0.0, 0.8333, 0.2631], ["H", 1.0, 0.3333, 0.2631], ["O", 0.5445, 0.3686, 0.6964], ["Al", 0.309, 0.1734, 0.7397], ["Al", 0.4764, 0.2284, 0.8221], ["Al", 0.3752, 0.7043, 0.7884], ["N", 0.506, 0.5817, 0.867], ["O", 0.6005, 0.4369, 0.9118], ["O", 0.3728, 0.9687, 0.8702], ["O", 0.507, 0.2553, 0.7479], ["Al", 0.4001, 0.4319, 0.7823], ["Al", 0.5941, 0.4347, 0.7327], ["O", 0.3453, 0.5153, 0.6971], ["O", 0.9813, 0.3934, 0.9065], ["N", 0.7949, 0.088, 0.8029], ["O", 0.1154, 0.4448, 0.7406], ["Mg", 0.2415, 0.3089, 0.836], ["Al", 0.1983, 0.6255, 0.7327], ["N", 0.0123, 0.8784, 0.8699], ["O", 0.0437, 0.0439, 0.7992], ["N", 0.1297, 0.2997, 0.955], ["Mg", 0.8711, 0.206, 0.888], ["N", 0.8355, 0.9816, 0.6932], ["O", 0.6037, 0.0583, 0.8425], ["Mg", 0.7527, 0.5134, 0.8194], ["O", 0.9544, 0.3089, 0.6961], ["Mg", 0.6593, 0.9994, 0.6747], ["Mg", 0.2117, 0.9763, 0.853], ["Al", 0.0653, 0.1309, 0.9378], ["N", 0.5551, 0.2941, 0.8579], ["O", 0.3761, 0.7128, 0.961], ["Al", 0.2851, 0.0062, 0.9359], ["O", 0.6794, 0.6363, 0.8041], ["N", 0.7252, 0.8402, 0.8484], ["Al", 0.07, 0.563, 0.8892], ["O", 0.9744, 0.115, 0.9033], ["Al", 0.0832, 0.6807, 0.8165], ["O", 0.6311, 0.6685, 0.6944], ["Al", 0.5744, 0.4604, 0.8741], ["N", 0.5444, 0.8343, 0.8043], ["O", 0.7696, 0.7579, 0.9073], ["O", 0.06, 0.8665, 0.7001], ["O", 0.6627, 0.825, 0.9594], ["Mg", 0.2262, 0.3603, 0.7255], ["O", 0.2136, 0.9978, 0.7561], ["O", 0.3448, 0.1503, 0.963], ["Mg", 0.5023, 0.6766, 0.7264], ["O", 0.1985, 0.1477, 0.8588], ["Al", 0.5167, 0.1419, 0.8823], ["Al", 0.8837, 0.715, 0.8844], ["O", 0.3674, 0.1728, 0.6558], ["Mg", 0.9843, 0.6638, 0.9445], ["O", 0.6472, 0.3425, 0.9585], ["Al", 0.0767, 0.0506, 0.8862], ["O", 0.8274, 0.3513, 0.7512], ["O", 0.4124, 0.3372, 0.8112], ["O", 0.6492, 0.8159, 0.6503], ["O", 0.6649, 0.1875, 0.6916], ["Al", 0.7759, 0.8125, 0.676], ["Mg", 0.656, 0.5245, 0.6701], ["Al", 0.4677, 0.2898, 0.9407], ["O", 0.6088, 0.0521, 0.7554], ["O", 0.9515, 0.618, 0.9026], ["O", 0.325, 0.9329, 0.7086], ["O", 0.0771, 0.6843, 0.7453], ["Al", 0.6399, 0.764, 0.8836], ["Al", 0.4817, 0.6609, 0.6708], ["O", 0.0743, 0.836, 0.8145], ["Al", 0.3936, 0.8341, 0.8899], ["Al", 0.7416, 0.2041, 0.8236], ["Al", 0.9454, 0.3065, 0.7343], ["Al", 0.6766, 0.9538, 0.8311], ["Al", 0.337, 0.829, 0.6749], ["O", 0.1629, 0.3333, 0.6533], ["O", 0.9528, 0.9775, 0.9589], ["O", 0.4959, 0.4561, 0.9593], ["Al", 0.1702, 0.0279, 0.6791], ["O", 0.8499, 0.2383, 0.9589], ["O", 0.4851, 0.9882, 0.6539], ["N", 0.7654, 0.5683, 0.746], ["N", 0.2281, 0.1812, 0.7049], ["O", 0.4362, 0.1557, 0.9152], ["O", 0.5577, 0.8378, 0.9057], ["Al", 0.0145, 0.3676, 0.9439], ["O", 0.2537, 0.7406, 0.8052], ["O", 0.6412, 0.2651, 0.8008], ["O", 0.6821, 0.35, 0.6516], ["N", 0.2486, 0.6526, 0.9023], ["O", 0.5181, 0.5302, 0.7523], ["N", 0.1695, 0.8295, 0.9556], ["Al", 0.1622, 0.8603, 0.7285], ["Al", 0.5658, 0.6822, 0.8266], ["Al", 0.53, 0.8593, 0.9443], ["O", 0.0867, 0.3171, 0.8094], ["O", 0.685, 0.1915, 0.8988], ["O", 0.0513, 0.5343, 0.9592], ["Al", 0.6672, 0.9508, 0.7764], ["O", 0.0708, 0.5827, 0.8489], ["O", 0.3389, 0.6729, 0.6512], ["Al", 0.1713, 0.9913, 0.794], ["O", 0.7623, 0.5647, 0.862], ["Mg", 0.4634, 0.9097, 0.7301], ["N", 0.8697, 0.3126, 0.8497], ["O", 0.0504, 0.0278, 0.6526], ["Al", 0.6441, 0.2248, 0.7619], ["O", 0.9282, 0.5585, 0.7977], ["O", 0.9434, 0.1538, 0.75], ["O", 0.1803, 0.6643, 0.6951], ["O", 0.4905, 0.8182, 0.6942], ["O", 0.3934, 0.5623, 0.8032], ["Mg", 0.9884, 0.1592, 0.6722], ["O", 0.9716, 0.4853, 0.6547], ["N", 0.3684, 0.7175, 0.7494], ["Al", 0.7005, 0.6719, 0.7656], ["Mg", 0.7736, 0.3853, 0.8788], ["Al", 0.0498, 0.407, 0.838], ["N", 0.7258, 0.8459, 0.7546], ["Al", 0.5376, 0.2195, 0.6748], ["O", 0.1633, 0.0595, 0.9201], ["Al", 0.8509, 0.9842, 0.7314], ["O", 0.8251, 0.167, 0.6498], ["O", 0.3345, 0.0549, 0.8144], ["O", 0.1981, 0.435, 0.8586], ["Al", 0.6679, 0.5146, 0.946], ["Mg", 0.6706, 0.1867, 0.9413], ["O", 0.5732, 0.0144, 0.9636], ["N", 0.8171, 0.6679, 0.959], ["Mg", 0.0255, 0.6973, 0.6745], ["O", 0.8354, 0.695, 0.6564], ["Al", 0.8082, 0.8197, 0.9449], ["Al", 0.9057, 0.5473, 0.7593], ["Mg", 0.3417, 0.3432, 0.6739], ["Al", 0.3366, 0.5873, 0.8731], ["Mg", 0.9238, 0.888, 0.8314], ["Al", 0.251, 0.7281, 0.9401], ["O", 0.4895, 0.5124, 0.65], ["O", 0.3836, 0.9029, 0.9249], ["O", 0.2799, 0.2949, 0.7599], ["O", 0.4113, 0.7568, 0.8565], ["Al", 0.9779, 0.1578, 0.7913], ["Mg", 0.1624, 0.4987, 0.673], ["Al", 0.8252, 0.3068, 0.6704], ["Mg", 0.4089, 0.8995, 0.8295], ["O", 0.1935, 0.8431, 0.6534]]}, "structure_after_r2scan": {"lattice_angstrom": [[9.567, 5.524, 0.0], [-9.567, 5.524, 0.0], [0.0, 0.0, 45.803]], "sites_fractional": [["Ga", 0.9948, 0.4974, 0.6136], ["Ga", 0.1718, 0.8347, 0.6133], ["Ga", 0.0103, 0.0041, 0.6133], ["Ga", 0.1656, 0.3329, 0.6132], ["Ga", 0.3327, 0.6669, 0.611], ["Ga", 0.3393, 0.167, 0.614], ["Ga", 0.4964, 0.5014, 0.6103], ["Ga", 0.6649, 0.8324, 0.6106], ["Ga", 0.4962, 0.9968, 0.6137], ["Ga", 0.6686, 0.3364, 0.6109], ["Ga", 0.8345, 0.6733, 0.6137], ["Ga", 0.8312, 0.1651, 0.6102], ["N", 0.1629, 0.6637, 0.599], ["N", 0.3339, 0.0011, 0.5985], ["N", 0.1743, 0.1707, 0.5989], ["N", 0.3294, 0.4993, 0.5975], ["N", 0.4994, 0.8342, 0.5976], ["N", 0.5007, 0.3347, 0.5985], ["N", 0.668, 0.6666, 0.5979], ["N", 0.8381, 0.999, 0.599], ["N", 0.6626, 0.1654, 0.5983], ["N", 0.8341, 0.506, 0.5989], ["N", 0.0033, 0.8343, 0.5996], ["N", 0.9992, 0.3342, 0.5984], ["Ga", 0.1657, 0.6662, 0.5562], ["Ga", 0.3336, 0.0005, 0.5561], ["Ga", 0.1683, 0.1677, 0.5564], ["Ga", 0.3322, 0.4996, 0.5555], ["Ga", 0.4998, 0.834, 0.5555], ["Ga", 0.4993, 0.3327, 0.5559], ["Ga", 0.6675, 0.6666, 0.5555], ["Ga", 0.8347, 0.9998, 0.556], ["Ga", 0.6652, 0.1658, 0.5558], ["Ga", 0.8341, 0.5016, 0.5561], ["Ga", 0.0006, 0.8335, 0.5565], ["Ga", 0.0008, 0.3344, 0.556], ["N", 0.0, 0.5, 0.5419], ["N", 0.1667, 0.8333, 0.5419], ["N", 0.0, 0.0, 0.5419], ["N", 0.1667, 0.3333, 0.5419], ["N", 0.3333, 0.6667, 0.5419], ["N", 0.3333, 0.1667, 0.5419], ["N", 0.5, 0.5, 0.5419], ["N", 0.6667, 0.8333, 0.5419], ["N", 0.5, 0.0, 0.5419], ["N", 0.6667, 0.3333, 0.5419], ["N", 0.8333, 0.6667, 0.5419], ["N", 0.8333, 0.1667, 0.5419], ["Ga", 0.0, 0.5, 0.4992], ["Ga", 0.1667, 0.8333, 0.4992], ["Ga", 0.0, 0.0, 0.4992], ["Ga", 0.1667, 0.3333, 0.4992], ["Ga", 0.3333, 0.6667, 0.4992], ["Ga", 0.3333, 0.1667, 0.4992], ["Ga", 0.5, 0.5, 0.4992], ["Ga", 0.6667, 0.8333, 0.4992], ["Ga", 0.5, 0.0, 0.4992], ["Ga", 0.6667, 0.3333, 0.4992], ["Ga", 0.8333, 0.6667, 0.4992], ["Ga", 0.8333, 0.1667, 0.4992], ["N", 0.1667, 0.6667, 0.4852], ["N", 0.3333, 1.0, 0.4852], ["N", 0.1667, 0.1667, 0.4852], ["N", 0.3333, 0.5, 0.4852], ["N", 0.5, 0.8333, 0.4852], ["N", 0.5, 0.3333, 0.4852], ["N", 0.6667, 0.6667, 0.4852], ["N", 0.8333, 1.0, 0.4852], ["N", 0.6667, 0.1667, 0.4852], ["N", 0.8333, 0.5, 0.4852], ["N", 0.0, 0.8333, 0.4852], ["N", 1.0, 0.3333, 0.4852], ["Ga", 0.1667, 0.6667, 0.4425], ["Ga", 0.3333, 1.0, 0.4425], ["Ga", 0.1667, 0.1667, 0.4425], ["Ga", 0.3333, 0.5, 0.4425], ["Ga", 0.5, 0.8333, 0.4425], ["Ga", 0.5, 0.3333, 0.4425], ["Ga", 0.6667, 0.6667, 0.4425], ["Ga", 0.8333, 1.0, 0.4425], ["Ga", 0.6667, 0.1667, 0.4425], ["Ga", 0.8333, 0.5, 0.4425], ["Ga", 0.0, 0.8333, 0.4425], ["Ga", 1.0, 0.3333, 0.4425], ["N", 0.0, 0.5, 0.4285], ["N", 0.1667, 0.8333, 0.4285], ["N", 0.0, 0.0, 0.4285], ["N", 0.1667, 0.3333, 0.4285], ["N", 0.3333, 0.6667, 0.4285], ["N", 0.3333, 0.1667, 0.4285], ["N", 0.5, 0.5, 0.4285], ["N", 0.6667, 0.8333, 0.4285], ["N", 0.5, 0.0, 0.4285], ["N", 0.6667, 0.3333, 0.4285], ["N", 0.8333, 0.6667, 0.4285], ["N", 0.8333, 0.1667, 0.4285], ["Ga", 0.0, 0.5, 0.3858], ["Ga", 0.1667, 0.8333, 0.3858], ["Ga", 0.0, 0.0, 0.3858], ["Ga", 0.1667, 0.3333, 0.3858], ["Ga", 0.3333, 0.6667, 0.3858], ["Ga", 0.3333, 0.1667, 0.3858], ["Ga", 0.5, 0.5, 0.3858], ["Ga", 0.6667, 0.8333, 0.3858], ["Ga", 0.5, 0.0, 0.3858], ["Ga", 0.6667, 0.3333, 0.3858], ["Ga", 0.8333, 0.6667, 0.3858], ["Ga", 0.8333, 0.1667, 0.3858], ["N", 0.1667, 0.6667, 0.3718], ["N", 0.3333, 1.0, 0.3718], ["N", 0.1667, 0.1667, 0.3718], ["N", 0.3333, 0.5, 0.3718], ["N", 0.5, 0.8333, 0.3718], ["N", 0.5, 0.3333, 0.3718], ["N", 0.6667, 0.6667, 0.3718], ["N", 0.8333, 1.0, 0.3718], ["N", 0.6667, 0.1667, 0.3718], ["N", 0.8333, 0.5, 0.3718], ["N", 0.0, 0.8333, 0.3718], ["N", 1.0, 0.3333, 0.3718], ["H", 0.3333, 1.0, 0.3495], ["H", 0.1667, 0.1667, 0.3495], ["H", 0.3333, 0.5, 0.3495], ["H", 0.5, 0.8333, 0.3495], ["H", 0.6667, 0.6667, 0.3495], ["H", 0.6667, 0.1667, 0.3495], ["H", 0.8333, 0.5, 0.3495], ["H", 0.0, 0.8333, 0.3495], ["H", 1.0, 0.3333, 0.3495], ["Ga", 0.0085, 0.5036, 0.0007], ["Ga", 0.1676, 0.8332, 0.9974], ["Ga", 0.9933, 0.9957, 0.0001], ["Ga", 0.162, 0.3252, 0.9954], ["Ga", 0.3372, 0.6682, 0.0014], ["Ga", 0.3319, 0.1608, 0.0027], ["Ga", 0.4931, 0.4924, 0.9997], ["Ga", 0.6647, 0.833, 0.0011], ["Ga", 0.5064, 0.0008, 0.0015], ["Ga", 0.6646, 0.3338, 0.0009], ["Ga", 0.8302, 0.6664, 0.0008], ["Ga", 0.835, 0.1758, 0.9983], ["N", 0.1708, 0.6702, 0.0144], ["N", 0.3351, 0.9948, 0.0142], ["N", 0.163, 0.1616, 0.0133], ["N", 0.3282, 0.4945, 0.0123], ["N", 0.502, 0.833, 0.0157], ["N", 0.4983, 0.331, 0.0152], ["N", 0.6606, 0.6628, 0.0141], ["N", 0.8307, 0.0044, 0.0132], ["N", 0.6691, 0.1718, 0.0146], ["N", 0.836, 0.5001, 0.0131], ["N", 0.9994, 0.8328, 0.0137], ["N", 0.0037, 0.3356, 0.0139], ["Ga", 0.1673, 0.6678, 0.0566], ["Ga", 0.3332, 0.9982, 0.0566], ["Ga", 0.1656, 0.1667, 0.0561], ["Ga", 0.3318, 0.4983, 0.0557], ["Ga", 0.5004, 0.8333, 0.0575], ["Ga", 0.5002, 0.3334, 0.0573], ["Ga", 0.6655, 0.6659, 0.0567], ["Ga", 0.8331, 0.0014, 0.0562], ["Ga", 0.6677, 0.1677, 0.0568], ["Ga", 0.8341, 0.4999, 0.0564], ["Ga", 0.0008, 0.8338, 0.0563], ["Ga", 0.001, 0.3335, 0.0561], ["N", 0.0, 0.5, 0.0707], ["N", 0.1667, 0.8333, 0.0707], ["N", 0.0, 0.0, 0.0707], ["N", 0.1667, 0.3333, 0.0707], ["N", 0.3333, 0.6667, 0.0707], ["N", 0.3333, 0.1667, 0.0707], ["N", 0.5, 0.5, 0.0707], ["N", 0.6667, 0.8333, 0.0707], ["N", 0.5, 0.0, 0.0707], ["N", 0.6667, 0.3333, 0.0707], ["N", 0.8333, 0.6667, 0.0707], ["N", 0.8333, 0.1667, 0.0707], ["Ga", 0.0, 0.5, 0.1134], ["Ga", 0.1667, 0.8333, 0.1134], ["Ga", 0.0, 0.0, 0.1134], ["Ga", 0.1667, 0.3333, 0.1134], ["Ga", 0.3333, 0.6667, 0.1134], ["Ga", 0.3333, 0.1667, 0.1134], ["Ga", 0.5, 0.5, 0.1134], ["Ga", 0.6667, 0.8333, 0.1134], ["Ga", 0.5, 0.0, 0.1134], ["Ga", 0.6667, 0.3333, 0.1134], ["Ga", 0.8333, 0.6667, 0.1134], ["Ga", 0.8333, 0.1667, 0.1134], ["N", 0.1667, 0.6667, 0.1274], ["N", 0.3333, 1.0, 0.1274], ["N", 0.1667, 0.1667, 0.1274], ["N", 0.3333, 0.5, 0.1274], ["N", 0.5, 0.8333, 0.1274], ["N", 0.5, 0.3333, 0.1274], ["N", 0.6667, 0.6667, 0.1274], ["N", 0.8333, 1.0, 0.1274], ["N", 0.6667, 0.1667, 0.1274], ["N", 0.8333, 0.5, 0.1274], ["N", 0.0, 0.8333, 0.1274], ["N", 1.0, 0.3333, 0.1274], ["Ga", 0.1667, 0.6667, 0.1701], ["Ga", 0.3333, 1.0, 0.1701], ["Ga", 0.1667, 0.1667, 0.1701], ["Ga", 0.3333, 0.5, 0.1701], ["Ga", 0.5, 0.8333, 0.1701], ["Ga", 0.5, 0.3333, 0.1701], ["Ga", 0.6667, 0.6667, 0.1701], ["Ga", 0.8333, 1.0, 0.1701], ["Ga", 0.6667, 0.1667, 0.1701], ["Ga", 0.8333, 0.5, 0.1701], ["Ga", 0.0, 0.8333, 0.1701], ["Ga", 1.0, 0.3333, 0.1701], ["N", 0.0, 0.5, 0.1841], ["N", 0.1667, 0.8333, 0.1841], ["N", 0.0, 0.0, 0.1841], ["N", 0.1667, 0.3333, 0.1841], ["N", 0.3333, 0.6667, 0.1841], ["N", 0.3333, 0.1667, 0.1841], ["N", 0.5, 0.5, 0.1841], ["N", 0.6667, 0.8333, 0.1841], ["N", 0.5, 0.0, 0.1841], ["N", 0.6667, 0.3333, 0.1841], ["N", 0.8333, 0.6667, 0.1841], ["N", 0.8333, 0.1667, 0.1841], ["Ga", 0.0, 0.5, 0.2268], ["Ga", 0.1667, 0.8333, 0.2268], ["Ga", 0.0, 0.0, 0.2268], ["Ga", 0.1667, 0.3333, 0.2268], ["Ga", 0.3333, 0.6667, 0.2268], ["Ga", 0.3333, 0.1667, 0.2268], ["Ga", 0.5, 0.5, 0.2268], ["Ga", 0.6667, 0.8333, 0.2268], ["Ga", 0.5, 0.0, 0.2268], ["Ga", 0.6667, 0.3333, 0.2268], ["Ga", 0.8333, 0.6667, 0.2268], ["Ga", 0.8333, 0.1667, 0.2268], ["N", 0.1667, 0.6667, 0.2408], ["N", 0.3333, 1.0, 0.2408], ["N", 0.1667, 0.1667, 0.2408], ["N", 0.3333, 0.5, 0.2408], ["N", 0.5, 0.8333, 0.2408], ["N", 0.5, 0.3333, 0.2408], ["N", 0.6667, 0.6667, 0.2408], ["N", 0.8333, 1.0, 0.2408], ["N", 0.6667, 0.1667, 0.2408], ["N", 0.8333, 0.5, 0.2408], ["N", 0.0, 0.8333, 0.2408], ["N", 1.0, 0.3333, 0.2408], ["H", 0.3333, 1.0, 0.2631], ["H", 0.1667, 0.1667, 0.2631], ["H", 0.3333, 0.5, 0.2631], ["H", 0.5, 0.8333, 0.2631], ["H", 0.6667, 0.6667, 0.2631], ["H", 0.6667, 0.1667, 0.2631], ["H", 0.8333, 0.5, 0.2631], ["H", 0.0, 0.8333, 0.2631], ["H", 1.0, 0.3333, 0.2631], ["O", 0.541, 0.3665, 0.6968], ["Al", 0.3021, 0.1665, 0.7401], ["Al", 0.4698, 0.2201, 0.8222], ["Al", 0.3678, 0.696, 0.7887], ["N", 0.4962, 0.5711, 0.8674], ["O", 0.5903, 0.4277, 0.912], ["O", 0.3646, 0.9592, 0.8708], ["O", 0.5005, 0.2482, 0.7481], ["Al", 0.3939, 0.4248, 0.7827], ["Al", 0.5877, 0.4282, 0.7333], ["O", 0.3395, 0.509, 0.6974], ["O", 0.9737, 0.3851, 0.9069], ["N", 0.7873, 0.078, 0.8033], ["O", 0.1085, 0.4379, 0.741], ["Mg", 0.2343, 0.3012, 0.836], ["Al", 0.1915, 0.6186, 0.7331], ["N", 0.0049, 0.8687, 0.8704], ["O", 0.0352, 0.0342, 0.7992], ["N", 0.1226, 0.2922, 0.9554], ["Mg", 0.866, 0.1987, 0.888], ["N", 0.8306, 0.9773, 0.6936], ["O", 0.5966, 0.0497, 0.8431], ["Mg", 0.746, 0.5087, 0.8191], ["O", 0.9485, 0.3041, 0.6965], ["Mg", 0.6536, 0.9939, 0.675], ["Mg", 0.2037, 0.9671, 0.8529], ["Al", 0.0615, 0.1244, 0.9378], ["N", 0.5467, 0.2842, 0.8584], ["O", 0.3718, 0.7087, 0.9617], ["Al", 0.2813, 0.0003, 0.9359], ["O", 0.6709, 0.6287, 0.8042], ["N", 0.7166, 0.8301, 0.849], ["Al", 0.0612, 0.5539, 0.8894], ["O", 0.9671, 0.1057, 0.9037], ["Al", 0.076, 0.6723, 0.8169], ["O", 0.6262, 0.6648, 0.6946], ["Al", 0.5654, 0.4504, 0.8741], ["N", 0.5363, 0.826, 0.8049], ["O", 0.7597, 0.7463, 0.9077], ["O", 0.0537, 0.8599, 0.7004], ["O", 0.6587, 0.8226, 0.9596], ["Mg", 0.2211, 0.3545, 0.7261], ["O", 0.2067, 0.9904, 0.7562], ["O", 0.3403, 0.1461, 0.9631], ["Mg", 0.4965, 0.6704, 0.7269], ["O", 0.1889, 0.1391, 0.8588], ["Al", 0.5107, 0.1319, 0.8823], ["Al", 0.8746, 0.7052, 0.8845], ["O", 0.3685, 0.1734, 0.6555], ["Mg", 0.9793, 0.6589, 0.9445], ["O", 0.6424, 0.3382, 0.9588], ["Al", 0.069, 0.0409, 0.8863], ["O", 0.8201, 0.3437, 0.7517], ["O", 0.408, 0.331, 0.8117], ["O", 0.6447, 0.8116, 0.6505], ["O", 0.6597, 0.1844, 0.6916], ["Al", 0.7707, 0.8087, 0.6762], ["Mg", 0.6524, 0.5225, 0.6706], ["Al", 0.4635, 0.2842, 0.9404], ["O", 0.6018, 0.0439, 0.7556], ["O", 0.9425, 0.6086, 0.903], ["O", 0.3186, 0.9252, 0.7087], ["O", 0.0701, 0.6777, 0.7455], ["Al", 0.6303, 0.7535, 0.8838], ["Al", 0.477, 0.6563, 0.6712], ["O", 0.0678, 0.828, 0.8149], ["Al", 0.3849, 0.8241, 0.8903], ["Al", 0.7342, 0.1941, 0.8237], ["Al", 0.9386, 0.2998, 0.7347], ["Al", 0.6696, 0.9449, 0.8316], ["Al", 0.3319, 0.822, 0.675], ["O", 0.1578, 0.3281, 0.6535], ["O", 0.9487, 0.971, 0.9591], ["O", 0.4915, 0.4515, 0.9596], ["Al", 0.1588, 0.0231, 0.6803], ["O", 0.8452, 0.2389, 0.9599], ["O", 0.48, 0.9785, 0.6537], ["N", 0.7584, 0.5611, 0.7466], ["N", 0.2223, 0.1764, 0.7053], ["O", 0.4337, 0.1477, 0.9158], ["O", 0.5505, 0.8295, 0.906], ["Al", 0.0099, 0.3626, 0.9439], ["O", 0.246, 0.7307, 0.8059], ["O", 0.6325, 0.2538, 0.8008], ["O", 0.68, 0.3494, 0.6519], ["N", 0.2396, 0.643, 0.9029], ["O", 0.5113, 0.5227, 0.7527], ["N", 0.1654, 0.8247, 0.956], ["Al", 0.1563, 0.8535, 0.7287], ["Al", 0.5569, 0.6742, 0.8269], ["Al", 0.5236, 0.8546, 0.9442], ["O", 0.079, 0.3083, 0.8094], ["O", 0.6794, 0.1828, 0.8989], ["O", 0.0517, 0.5317, 0.9593], ["Al", 0.659, 0.9421, 0.777], ["O", 0.0618, 0.5735, 0.8492], ["O", 0.334, 0.6667, 0.6514], ["Al", 0.1636, 0.9829, 0.7942], ["O", 0.7533, 0.5549, 0.8621], ["Mg", 0.4567, 0.9023, 0.7304], ["N", 0.8626, 0.3023, 0.8497], ["O", 0.0453, 0.0241, 0.6529], ["Al", 0.6371, 0.2165, 0.762], ["O", 0.9212, 0.5511, 0.7979], ["O", 0.9361, 0.1468, 0.7502], ["O", 0.1746, 0.6576, 0.6955], ["O", 0.4847, 0.8116, 0.6944], ["O", 0.3855, 0.554, 0.8036], ["Mg", 0.9819, 0.1551, 0.6725], ["O", 0.9684, 0.4805, 0.6548], ["N", 0.3617, 0.7108, 0.7497], ["Al", 0.6938, 0.6654, 0.7657], ["Mg", 0.764, 0.3738, 0.8778], ["Al", 0.042, 0.3981, 0.838], ["N", 0.7178, 0.8386, 0.7547], ["Al", 0.5357, 0.2215, 0.6751], ["O", 0.1594, 0.0536, 0.92], ["Al", 0.8434, 0.9774, 0.7317], ["O", 0.821, 0.1639, 0.65], ["O", 0.3266, 0.0473, 0.8146], ["O", 0.1881, 0.4245, 0.8591], ["Al", 0.6626, 0.5101, 0.9456], ["Mg", 0.6661, 0.1829, 0.9413], ["O", 0.5682, 0.0104, 0.9636], ["N", 0.8117, 0.663, 0.9594], ["Mg", 0.0217, 0.6916, 0.6747], ["O", 0.8315, 0.6922, 0.6564], ["Al", 0.8022, 0.8141, 0.9447], ["Al", 0.899, 0.5405, 0.7595], ["Mg", 0.3372, 0.3388, 0.6743], ["Al", 0.327, 0.5769, 0.8735], ["Mg", 0.9148, 0.8786, 0.832], ["Al", 0.2433, 0.7183, 0.9405], ["O", 0.4857, 0.5088, 0.6503], ["O", 0.3774, 0.8937, 0.9253], ["O", 0.2738, 0.2876, 0.7605], ["O", 0.4016, 0.7462, 0.8572], ["Al", 0.97, 0.1488, 0.7915], ["Mg", 0.1581, 0.493, 0.6734], ["Al", 0.8211, 0.3029, 0.6707], ["Mg", 0.4026, 0.8897, 0.83], ["O", 0.1888, 0.8343, 0.6534]]}, "definitions": "The barrier for holes is the channel's valence edge less the insulator's, and that for electrons is the insulator's conduction edge less the channel's. By our own rule, the glass's valence edge passes over one filled level for every 20 anions, which in oxides usually puts it 0.2 to 0.7 eV under the highest, and with nitrogen can put it further. Its conduction edge passes over up to as many empty levels that are spread over fewer than ten atoms.", "run_times": ["r²SCAN and HSE06 on the channel's crystal (4 atoms): 11 s on 16 vCPUs (Intel Xeon).", "melt, quench and vibrations of the glass with PET-MAD, 6 runs (127 atoms): 2,707 to 2,852 s each on 4 vCPUs (AMD EPYC).", "r²SCAN relaxation of the glass in the DFT code, 6 runs (127 atoms): 159 to 229 s each on 16 vCPUs (AMD EPYC, Intel Xeon).", "levels of the glass in the DFT code, once with HSE06 and twice with dielectric-dependent PBE0, 6 runs (127 atoms): 179 to 374 s each on 16 vCPUs (AMD EPYC).", "melt and quench of the insulator on the channel with PET-MAD, 10 runs (310 atoms): 842 to 1,916 s each on 16 vCPUs (AMD EPYC, Intel Xeon).", "r²SCAN relaxation of the stack in the DFT code, 10 runs (400 atoms): 292 to 769 s each on 16 vCPUs (AMD EPYC, Intel Xeon)."]}